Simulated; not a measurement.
{"formula": "Pb3Bi2S6", "space_group": "Cmcm", "property": "the thermal expansion, the Grüneisen parameter, and the volume and bulk modulus when warm", "method": {"name": "quasi-harmonic phonons, starting from the crystal as relaxed in r²SCAN+rVV10", "program": "The DFT code; the learned potential PET-OMAD; the learned potential PET-MAD; the learned potential PET-OMat", "settings": {"functional": "PBEsol", "axes": false}, "run_in": "PBEsol", "in_general": "Phonons at a few wavevectors are calculated with the crystal pulled and pushed, after relaxing it in the chosen functional. Grüneisen's relation gives the expansion, at the volume of 0 K. Further anharmonicity and magnetic disorder are left out. For 50 simple crystals at 300 K, PBEsol and r²SCAN were typically 5–10% off measurement, and one time in ten a quarter off (Adachi, 2009; Corruccini and Gniewek, 1961; others). The DFT code gives the forces and stresses. Our own scripts take the compliance and the phonons by finite differences, and sum over the modes. Learned potentials, on structures that they relaxed, usually guide the choice of wavevectors and swelling.", "caveats": ["The real crystal has Pb and Bi mixed almost equally on two sites. This is an ordered model of it, with Bi on the one that it seems to prefer."]}, "structure": {"cell": {"a": 4.088, "b": 13.392, "c": 20.708}, "sites": [["Pb", "4c", 0, 0.1831, 0.25], ["Bi", "8f", 0, 0.084, 0.6332], ["Pb", "8f", 0, 0.3567, 0.5468], ["S", "4a", 0, 0, 0], ["S", "4c", 0, 0.8298, 0.25], ["S", "8f", 0, 0.2736, 0.1051], ["S", "8f", 0, 0.4505, 0.6644]], "relaxed_in": "r²SCAN+rVV10", "starting_structure": "a guess, made by exchanging Pb and Bi on two sites of an entry of the Crystallography Open Database"}, "values": {"mean_linear_thermal_expansion_at_300_K_by_PBEsol_in_10⁻⁶/K": null, "mean_linear_thermal_expansion_from_300_to_1000_K_by_PBEsol_in_10⁻⁶/K": null, "mean_Grüneisen_parameter_at_300_K_by_PBEsol": null, "thermal_pressure_coefficient_at_300_K_by_PBEsol_in_MPa/K": null, "Reuss_bulk_modulus_at_300_K_by_PBEsol_in_GPa": null, "heat_capacity_at_constant_pressure_at_300_K_by_PBEsol_in_J/(K·mol_of_atoms)": null, "volume_at_300_K_with_vibrations_by_PBEsol_in_Å³_per_atom": null, "mean_linear_thermal_expansion_at_300_K_in_the_full_quasi-harmonic_approximation_by_PBEsol_in_10⁻⁶/K": null, "share_of_the_positive_part_of_the_expansion_at_300_K_that_modes_with_a_negative_Grüneisen_parameter_cancel_by_PBEsol_in_%": null}, "notes_on_the_results": {"notes": ["Thermal expansion, quasi-harmonic to first order, in the DFT code with PBEsol, after relaxing the crystal again in that method, to 25.29 Å³ per atom. The expansion isn't settled, since at the volume that the crystal has at rest there is an imaginary mode of 11i cm⁻¹ at q = (1, 0, 1/2) ≡ (0, 1, 1/2), which has 75% of its kinetic energy on Pb. The energy's lowest curvature along any of the modes is −0.063 eV/Å², which here the atoms' finite shifts or the k-points could feign, so whether the crystal is unstable isn't known. Also, in the learned potentials PET-OMAD, PET-MAD and PET-OMat, which relax the structure in place of DFT, the crystal has imaginary modes of 31i, 22i and 37i cm⁻¹ at rest or under a slight strain, and in DFT a frozen phonon at q = (0, 1, 0) lowers its energy by only 0.6 meV per atom with nothing relaxed. This project counts a crystal as unstable only from 1 meV per atom, but the fall might pass that once relaxed, and the quasi-harmonic approximation doesn't hold even for a shallow well. Here q is in the reciprocal axes of the conventional cell. After ≡ comes the shortest equivalent wavevector."]}, "run_times": {"this_calculation": ["PBEsol single point, 35 runs: from 11 s (22 atoms, 24 k-points) to 35 s (22 atoms, 96 k-points) on 4 vCPUs (AMD EPYC), summing to 17 min.", "PBEsol single point, 84 runs: from 17 s (22 atoms, 96 k-points) to 3.5 min (44 atoms, 60 k-points) on 16 vCPUs, summing to 1.8 h.", "PBEsol relaxation (22 atoms, 40 k-points, 7 steps): 14 s on 16 vCPUs (Intel Xeon).", "The learned potential PET-OMAD, relaxation, and quasi-harmonic phonons in supercells (22-atom unit cell): 2.1 min on 4 vCPUs (AMD EPYC).", "The learned potential PET-MAD, relaxation, and quasi-harmonic phonons in supercells (22-atom unit cell): 3.0 min on 4 vCPUs (AMD EPYC).", "The learned potential PET-OMat, relaxation, and quasi-harmonic phonons in supercells (22-atom unit cell): 2.2 min on 4 vCPUs (AMD EPYC).", "The learned potential PET-MAD, search for soft phonons and shears in small supercells, with nothing relaxed (22-atom unit cell, 6 irreducible q-points): 68 s on 4 vCPUs (AMD EPYC).", "The learned potential PET-OMat, search for soft phonons and shears in small supercells, with nothing relaxed (22-atom unit cell, 6 irreducible q-points): 44 s on 4 vCPUs (AMD EPYC).", "Together these used 31 vCPU-hours."]}}